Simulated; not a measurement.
{"film": "amorphous Ga–Zn oxide (Ga:Zn = 2:1)", "defect": "one H in an oxygen vacancy", "method": "Plane-wave PAW DFT in VASP 6.6.1, with the potentials In_d, Ga_d_GW, Zn, O and H, at 450 eV, in a periodic amorphous cell of about 72 metal atoms, made self-consistent at the one k-point (¼, ¼, ¼). Each run begins with a rough one in PBEsol, which in a charged cell gives a BRMIX warning, as it starts from neutral atoms. Every run is a single point at a structure that r²SCAN relaxed in our DFT code, in a cell that a learned potential had quenched. A defect's structure is a minimum from a search about one site. It needn't be the lowest there, nor its charge the stable one. The cell has one defect for about 100 O, and a uniform background cancels any charge. Its O are matched to the perfect film's by the least movement, which also names any vacant site, and a distance from the defect is from the nearest of that site and its H. r²SCAN and LAK are meta-GGAs, and HSE06 is a screened hybrid. A hyperfine coupling, as ESR or ENDOR sees it, is between the cell's one unpaired electron and a nucleus, with the atoms at rest, scalar relativity and no spin–orbit coupling. It has an isotropic (Fermi contact) part and a dipolar one, and its principal values include both. The core's polarisation is included for O, and left out for the metals. The nuclear g-factors are 5.586 for ¹H, −0.758 for ¹⁷O, 1.231 for ¹¹⁵In, 1.344 for ⁶⁹Ga and 0.350 for ⁶⁷Zn, from PySCF's table. An atom's spin is that within its own sphere, so the atoms' spins add up to less than one, and H's small sphere holds only about 37% of a neutral H atom's. The spread is the share of the atoms over which the spin lies, by the participation ratio of their spins' sizes. The pattern's standard deviation is that in field of all the ESR lines together, resolved splittings included, from the couplings of all the cell's In, Ga and H, taken as those isotopes, over all directions, at a g of 2 and in a much greater field. It isn't one line's width, and where one nucleus gives most of it, ESR may see separate lines. In, Ga and Zn count as bonded to O within 2.65, 2.35 and 2.5 Å, and to H within 2.45, 2.2 and 2.25, and H to O within 1.3.", "film's_making": "The film is modelled by 8 cubic, periodic and stoichiometric cells of 168 atoms, with no surface and no hydrogen of their own. A learned potential cooled each from a melt, at 10 K/ps from 1,900 to 700 K, at no pressure. r²SCAN relaxed the cells to zero pressure, though a cube keeps a shear stress of about 1 GPa, and aged them: it put a vacancy (neutral, and +2) or a proton at each O, or a hydride beside each metal atom, relaxed, undid that and relaxed again, and kept any form that was over 0.04 eV lower with no O–O or metal–metal bond. A wider search can still find lower ones. A sputtered or ALD film isn't made so, and its structure may differ.", "known_errors": "Such a form is almost never the stable one, and many sites have none. Of about 2,100, 99% lay over the mean of the two neighbouring charges in HSE06, and a neutral H atom by 1.7 to 3.2 eV. In eight small radicals in r²SCAN, each element's largest principal values were on average within 3% of those of PySCF with all electrons. In another, whose spin lies in a p orbital of O, r²SCAN's isotropic part there was 50% too large, and HSE06's 4%. At a Zn with spin in its d shell, the core's term that is left out can exceed the isotropic coupling. In six defects' cells in r²SCAN, four k-points moved the largest isotropic coupling by at most 3%, though in three the gap closed, so a larger cell, which wasn't tried, might not hold the electron so. LAK's and HSE06's values are at r²SCAN's structure, and would differ at their own. No second code has repeated a film.", "lab_check": "Against the largest principal values at ten nuclei, of interstitial Zn in ZnSe, H in CaF₂, muonium in MgO and the radicals ZnH, GaO and InO, HSE06's median miss was 5%, with eight within 30%, which passes our bars of 15% and three quarters. r²SCAN's was 5%, and LAK's 6%. But the only Ga and In among them, in GaO and InO, were 46 and 68% too small in HSE06, 30 and 44% in r²SCAN, and 10 and 12% in LAK. We found no measured coupling of a vacancy, or in a film.", "series": "Hyperfine couplings: single H atoms in oxygen vacancies in amorphous Ga–Zn oxide (Ga:Zn = 2:1)", "cell": {"name": "cell 1, site 127", "atoms_with_no_defect": "Ga48 Zn24 O96", "side_Å": 12.83, "film's_density_g/cm³": 5.08}, "charge": "0", "hydrogen_is": "H on metal", "metals_about_the_vacant_site_in_the_perfect_film": "Ga2Zn", "atoms_within_4_Å_of_the_defect_or_described_below,_by_their_numbers_in_this_cell,_xyz_in_Å": "the vacant site: 0.39 0.72 0.00; H 167: 0.00 0.00 0.00; Ga 28: -0.89 0.80 1.09; Zn 66: 1.36 -0.66 -1.11; Ga 7: 1.66 2.13 0.15; O 125: 2.42 0.91 -0.98; O 150: -1.33 -1.29 -1.75; O 73: -1.29 2.65 0.89; O 163: -2.64 0.23 0.61; O 88: -1.03 -2.38 1.13; O 80: 1.67 -0.79 2.18; Ga 8: -2.59 -0.01 -1.24; O 81: 0.80 3.37 -1.05; O 161: -0.55 0.92 2.89; O 137: 2.13 -2.17 -0.28; Zn 63: -0.74 2.60 -2.22; Ga 38: 0.50 -2.25 2.16; O 157: -2.27 1.74 -1.55; Ga 29: -1.79 -2.65 -0.49; O 110: 1.24 -1.13 -2.99; O 130: 2.78 3.12 1.24; Ga 14: 3.06 -1.59 1.20; Zn 56: -0.29 4.35 0.36; Ga 31: -0.49 -1.48 -3.44; Ga 33: -0.39 2.81 3.07; Ga 43: -3.02 2.63 0.10; O 108: 0.66 2.48 -3.51; Zn 59: 4.29 0.58 -0.72; Ga 15: 4.54 3.32 0.90; Ga 1: 1.75 3.86 -2.64", "about_this_form": ["In r²SCAN this form's highest filled level lies over the conduction edge or within 0.3 eV of it, so in a larger cell the band may take its electrons."], "electrons": "one more than O²⁻, OH⁻, H⁻ and H₂ need", "spin's_spread": {"r²SCAN": 0.026, "LAK": 0.026, "HSE06": 0.024}, "atom_with_the_most_spin_in_its_sphere": {"r²SCAN": "Ga 7", "LAK": "Ga 7", "HSE06": "Ga 7"}, "nuclei,_which_are_any_H_and_the_atoms_with_the_most_spin_or_contact_density": [{"nucleus": "¹H of atom 167", "neighbours_(and_how_many_O_each_metal_has)": "Ga at 1.62 Å (3 O), Zn at 1.88 Å (3 O); nearest O at 2.55 and 2.72 Å", "spin_in_s,_p_and_d": {"r²SCAN": "0.025 0.000 0.000", "LAK": "0.024 0.000 0.000", "HSE06": "0.023 0.000 0.000"}, "isotropic_coupling_MHz": {"r²SCAN": 99, "LAK": 98, "HSE06": 89}, "principal_values_MHz": {"r²SCAN": [95, 97, 106], "LAK": [93, 96, 104], "HSE06": [84, 86, 96]}}, {"nucleus": "⁶⁹Ga of atom 7", "neighbours": "O at 1.83, 1.85 and 1.93 Å; nearest metal Zn at 2.96 Å", "from_the_defect_Å": 1.9, "in_the_perfect_film": "O at 1.82, 1.86, 1.88 and 1.89 Å; nearest metal Zn at 2.79 Å", "moved_from_there_Å": 0.37, "spin_in_s,_p_and_d": {"r²SCAN": "0.150 0.125 0.005", "LAK": "0.155 0.127 0.003", "HSE06": "0.155 0.128 0.008"}, "isotropic_coupling_MHz": {"r²SCAN": 2960, "LAK": 3076, "HSE06": 3020}, "principal_values_MHz": {"r²SCAN": [2881, 2883, 3116], "LAK": [2991, 2993, 3244], "HSE06": [2937, 2940, 3182]}}, {"nucleus": "¹⁷O of atom 130", "neighbours_(and_how_many_O_each_metal_has)": "Ga at 1.81 Å (4 O), Ga at 1.85 Å (3 O), Zn at 1.99 Å (4 O)", "from_the_defect_Å": 3.6, "in_the_perfect_film": "Ga at 1.84 Å (4 O), Ga at 1.86 Å (4 O), Zn at 2.03 Å (4 O)", "moved_from_there_Å": 0.25, "spin_in_s,_p_and_d": {"r²SCAN": "0.011 0.037 0.000", "LAK": "0.011 0.043 0.000", "HSE06": "0.012 0.036 0.000"}, "isotropic_coupling_MHz": {"r²SCAN": -105, "LAK": -103, "HSE06": -106}, "principal_values_MHz": {"r²SCAN": [-97, -97, -120], "LAK": [-95, -95, -119], "HSE06": [-98, -98, -121]}}, {"nucleus": "¹⁷O of atom 125", "neighbours_(and_how_many_O_each_metal_has)": "Ga at 1.83 Å (3 O), Zn at 1.90 Å (3 O), Zn at 1.92 Å (4 O)", "from_the_defect_Å": 2.26, "in_the_perfect_film": "Ga at 1.82 Å (4 O), Zn at 1.88 Å (4 O), Zn at 1.97 Å (4 O)", "moved_from_there_Å": 0.39, "spin_in_s,_p_and_d": {"r²SCAN": "0.003 0.040 0.000", "LAK": "0.004 0.043 0.000", "HSE06": "0.004 0.041 0.000"}, "isotropic_coupling_MHz": {"r²SCAN": -30.4, "LAK": -32.4, "HSE06": -29.7}, "principal_values_MHz": {"r²SCAN": [-21.5, -21.8, -47.8], "LAK": [-23.8, -24.1, -49.4], "HSE06": [-20.6, -21.1, -47.3]}}, {"nucleus": "⁶⁹Ga of atom 15", "neighbours": "O at 1.81, 1.83, 1.84 and 1.89 Å; nearest metal Ga at 3.01 Å", "from_the_defect_Å": 4.98, "in_the_perfect_film": "O at 1.83, 1.84, 1.84 and 1.90 Å; nearest metal Zn at 3.02 Å", "moved_from_there_Å": 0.13, "spin_in_s,_p_and_d": {"r²SCAN": "0.009 0.005 0.001", "LAK": "0.008 0.005 0.001", "HSE06": "0.008 0.005 0.001"}, "isotropic_coupling_MHz": {"r²SCAN": 185, "LAK": 164, "HSE06": 157}, "principal_values_MHz": {"r²SCAN": [181, 181, 193], "LAK": [160, 160, 173], "HSE06": [153, 153, 165]}}, {"nucleus": "⁶⁹Ga of atom 1", "neighbours": "O at 1.84, 1.91, 1.91, 1.96 and 2.06 Å; nearest metal Zn at 2.82 Å", "from_the_defect_Å": 4.31, "in_the_perfect_film": "O at 1.83, 1.90, 1.92, 1.96 and 2.06 Å; nearest metal Zn at 2.84 Å", "moved_from_there_Å": 0.05, "spin_in_s,_p_and_d": {"r²SCAN": "0.005 0.003 0.001", "LAK": "0.005 0.003 0.001", "HSE06": "0.005 0.004 0.001"}, "isotropic_coupling_MHz": {"r²SCAN": 108, "LAK": 94, "HSE06": 93}, "principal_values_MHz": {"r²SCAN": [105, 105, 113], "LAK": [92, 92, 100], "HSE06": [90, 90, 98]}}, {"nucleus": "⁶⁹Ga of atom 28", "neighbours": "O at 1.84, 1.90 and 1.91 Å; H at 1.62 Å; nearest metal Ga at 2.86 Å", "from_the_defect_Å": 1.62, "in_the_perfect_film": "O at 1.81, 1.83, 1.85 and 1.89 Å; nearest metal Ga at 2.84 Å", "moved_from_there_Å": 0.15, "spin_in_s,_p_and_d": {"r²SCAN": "-0.005 0.002 0.011", "LAK": "-0.007 0.000 0.012", "HSE06": "-0.005 0.004 0.012"}, "isotropic_coupling_MHz": {"r²SCAN": -98, "LAK": -130, "HSE06": -96}, "principal_values_MHz": {"r²SCAN": [-80, -106, -108], "LAK": [-111, -139, -140], "HSE06": [-77, -105, -107]}}], "ESR_pattern's_standard_deviation_mT": {"whole": {"r²SCAN": 118.7, "LAK": 123.3, "HSE06": 121.0}, "without_the_nucleus_that_adds_most": {"r²SCAN": 9.9, "LAK": 9.6, "HSE06": 8.6}}, "run_times": ["r²SCAN single point with spin, and hyperfine couplings, in VASP (168 atoms): 988 s on 16 vCPUs (Intel Xeon).", "LAK single point with spin, and hyperfine couplings, in VASP (168 atoms): 1,953 s on 16 vCPUs (AMD EPYC).", "HSE06 single point with spin, and hyperfine couplings, in VASP (168 atoms): 3,535 s on 32 vCPUs (AMD EPYC)."]}